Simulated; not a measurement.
{"formula": "Ti5Al2Sn", "space_group": "I4/mcm", "property": "plasma frequency and Fermi velocity", "method": {"name": "r²SCAN", "program": "The DFT code and BoltzTraP2 26.3.1", "known_error": "In our tests on 28 metals, its plasma frequencies missed the measured ones by 13% in the median and were mostly too high, most of all in the magnets Fe and FeSn, at 1.7 and 2.6 times the measured."}, "notes": ["BoltzTraP2 interpolated the bands from 1620 irreducible k-points. The sums over the Fermi surface are at 300 K, without spin–orbit coupling. The plasma frequency is Drude's, unscreened. All electrons are taken to have one mean free path λ, which isn't calculated. Correlations that make electrons heavier are left out.", "These are the figures of the magnetic order that is given, and can change much with that order.", "The remaining notes are on the crystal's structure and ground state.", "r²SCAN can give a metal moments that are too large, or that the real one lacks, and can choose the wrong order."], "caution": "The crystal's structure or ground state is in some doubt; see the notes after the results.", "values": {"plasma_frequency_eV": 1.84, "rms_fermi_velocity_1e5_m_per_s": 1.73, "resistivity_times_mean_free_path_1e-16_ohm_m2": 27.8, "lowest_plasma_frequency_eV": 1.8, "highest_plasma_frequency_eV": 1.91, "resistivity_times_mean_free_path_along_best_axis_1e-16_ohm_m2": 25.9, "resistivity_times_mean_free_path_along_worst_axis_1e-16_ohm_m2": 28.9, "spin_polarisation_of_current_percent": 23}, "structure": {"cell": {"a": 7.022, "c": 11.403}, "sites": [["Ti", "4c", 0, 0, 0], ["Ti", "16l", 0.1582, 0.6582, 0.155], ["Al", "8h", 0.3636, 0.8636, 0], ["Sn", "4a", 0, 0, 0.25]], "relaxed_in": "r²SCAN", "starting_structure": "a calculated one from the Alexandria database"}, "ground_state": {"method": "r²SCAN", "program": "dft", "energy_above_hull_meV_per_atom": 74, "magnetic_order": "ferrimagnetic", "kind_of_order_is_decided_in_this_method": false}, "notes_on_the_results": {"notes": ["The plasma frequency is 1.80 eV in the ab plane and 1.91 along c, with a root mean square of 1.84.", "The resistivity times λ is 28.9 × 10⁻¹⁶ Ω m² in the ab plane and 25.9 along c, with a harmonic mean of 27.8.", "The mean plasma frequency is 1.44 eV for the majority spin and 1.14 eV for the minority spin, which add in squares. In these sums the two spins have 0.37 and 0.39 states per eV and atom, with root-mean-square velocities of 1.94 and 1.50 × 10⁵ m/s. With one relaxation time, the current's spin polarisation is 23%, in favour of the majority spin.", "The remaining notes are on the crystal's structure and ground state.", "Another structure of this formula, one from Alexandria in space group I4/mmm, lies 62 meV per atom below the crystal.", "The magnetic order is undecided, since the lowest states are too close to rank with confidence.", "In its magnetic order, a distortion strains the crystal by up to 0.6% and shifts atoms by up to 0.07 Å, which is averaged out in the structure that is given."]}, "run_times": {"this_property": ["r²SCAN single point with band energies, 9 runs (16 atoms, 300 k-points, spin-polarised): from 62 s (bands at 78 k-points) to 2.8 min (bands at 540 k-points) on 16 vCPUs (Intel Xeon), summing to 16 min.", "BoltzTraP2, band interpolation and Boltzmann transport, 4 runs (16 atoms): from 5 s (17 bands, 78 irreducible k-points) to 17 s (18 bands, 1,620 irreducible k-points) on 4 vCPUs (Intel Xeon), summing to 40 s.", "Together these used 4.4 vCPU-hours."]}}